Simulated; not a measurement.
{"formula": "Li2ZnGeO4", "space_group": "Pmn2_1", "property": "orbital make-up of the electronic states", "method": {"name": "r²SCAN, with Löwdin's projections of the states", "program": "our DFT code", "known_error": "In our tests on 61 crystals, our DFT code and VASP agreed within 0.05 eV on a centre and 1 point on a share nine times in ten, but another choice of orbitals often changes a share by 10 to 60% of itself, and typically moves a centre by 0.1 eV, or by 0.3 for an early metal's d and 0.7 for a metal's p."}, "notes": ["Our DFT code projects the states on free atoms' orbitals, made orthogonal by Löwdin's method, and our own script averages over energy, so counts and shares are approximate.", "A shell's centre is the mean energy of the middle 80% of its filled states, over all its element's atoms, and its marks are the means around their 10% and 90% points. Its count includes its share of the bonds, so a formally empty shell has one too.", "What a shell has below the lowest energy that is counted, as in the 2s bands of N, O and F, is left out, so its count can be short.", "In our tests against measurement (in arXiv:1505.05245 and arXiv:2007.11150), r²SCAN put the d states of Zn and Cd 1.6 to 3.2 eV too high.", "Energies are from the valence-band top, and states are counted down to −12 eV, or −17 for Zn 3d and Ge 4s. A shell may have gaps between its marks, so its centre is a mean and needn't be a level. Weight in a distant band can pull a mark far out, and the centre too.", "The shares of the highest filled and the lowest empty state are means over any states that are degenerate with them. Those within 0.3 eV can differ, since a flatter band nearby can outweigh that state.", "The remaining notes are on the crystal's structure and ground state.", "The gap in r²SCAN is typically 20 to 30% too narrow, by our tests."], "caution": "Some of these results are doubtful; see the notes after them.", "structure": {"cell": {"a": 6.229, "b": 5.466, "c": 5.024}, "sites": [["Li", "4b", 0.2491, 0.1663, 0], ["Zn", "2a", 0, 0.3329, 0.4984], ["Ge", "2a", 0, 0.6701, 0.9941], ["O", "2a", 0, 0.3643, 0.1062], ["O", "2a", 0, 0.6699, 0.6437], ["O", "4b", 0.2307, 0.8248, 0.1091]], "relaxed_in": "r²SCAN", "starting_structure": "a calculated one from the Materials Cloud three-dimensional crystals database, as copied in the data set Massive Atomic Diversity"}, "values": {"filled_shells": {"Zn 3d": {"electrons_per_atom": 9.9, "centre_eV": -3.74, "lower_mark_eV": -4.6, "upper_mark_eV": -1.3}, "Ge 4s": {"electrons_per_atom": 0.5, "centre_eV": -6.48, "lower_mark_eV": -6.6, "upper_mark_eV": -4.9}, "Ge 4p": {"electrons_per_atom": 1.0, "centre_eV": -3.56, "lower_mark_eV": -4.7, "upper_mark_eV": -1.9}, "O 2p": {"electrons_per_atom": 5.2, "centre_eV": -1.9, "lower_mark_eV": -4.9, "upper_mark_eV": -0.3}}, "shares_within_0.3_eV_of_the_valence_band_top_percent": {"O 2p": 86, "Zn 3d": 12, "the rest": 2}, "shares_within_0.3_eV_of_the_conduction_band_bottom_percent": {"O 2p": 11, "Ge 4s": 9, "the rest": 79}, "shares_of_the_highest_filled_state_percent": {"O 2p": 88, "Zn 3d": 10, "the rest": 2}, "shares_of_the_lowest_empty_state_percent": {"Ge 4s": 9, "O 2p": 8, "the rest": 83}}, "ground_state": {"method": "r²SCAN", "program": "our DFT code", "energy_above_hull_meV_per_atom": 0, "magnetic_order": "none"}, "notes_on_the_results": {"notes": ["The rest of the states lies in shells that aren't named, such as most elements' outer s, or in no orbital, as between the atoms. At the conduction-band bottom it is so large that the named shells are a poor description. Most metals' empty p shells aren't projected on, so their neighbours' counts and shares take in part of that weight."]}, "run_times": {"this_property": ["Our DFT code, r²SCAN single point with density of states (16 atoms, 100 k-points, 990-point k-mesh for the density of states): 25 s on 16 vCPUs (AMD EPYC)."]}}